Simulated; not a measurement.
{"formula": "Cs2Rb3Br3F2", "space_group": "I4/mmm", "property": "relaxed structure and formation energy", "method": {"name": "r²SCAN+rVV10", "program": "dft"}, "notes": ["A learned potential took the relaxation's first steps, and DFT finished it. No distortion of lower symmetry was looked for, except any that an order of spins or orbitals brings, so the crystal may be unstable against one.", "The hull is built from a list of measured and predicted phases of these elements, in the same method. Most of those were relaxed by a learned potential and then loosely by DFT, which in a few left the potential's cell as it was.", "A label such as Rb1 counts that element's sites, in the structure's order.", "The formation energy is relative to bcc Cs, bcc Rb, solid Br₂ and F₂ molecules.", "Our list of phases has no other structure of this formula, so none was compared.", "The gap of a halide in r²SCAN+rVV10 is typically 25 to 35% too narrow, by our tests."], "structure": {"cell": {"a": 5.189, "c": 27.71}, "sites": [["Cs", "4d", 0, 0.5, 0.25], ["Rb", "2a", 0, 0, 0], ["Rb", "4e", 0, 0, 0.3807], ["Br", "2b", 0, 0, 0.5], ["Br", "4e", 0, 0, 0.1296], ["F", "4e", 0, 0, 0.2882]], "relaxed_in": "r²SCAN+rVV10", "before_relaxation": {"source": "a calculated one from the Alexandria database", "space_group": "I4/mmm", "cell": {"a": 5.342, "c": 28.256}, "sites": [["Cs", "4d", 0, 0.5, 0.25], ["Rb", "2a", 0, 0, 0], ["Rb", "4e", 0, 0, 0.3813], ["Br", "2b", 0, 0, 0.5], ["Br", "4e", 0, 0, 0.1272], ["F", "4e", 0, 0, 0.2875]]}}, "values": {"formation_energy_eV_per_atom": -2.304, "energy_above_hull_meV_per_atom": 83, "cohesive_energy_eV_per_atom": 3.33, "band_gap_eV": 4.57, "gap_is_direct": true, "least_direct_gap_eV": 4.57, "density_g_per_cm3": 3.56, "volume_Å3_per_atom": 37.31, "magnetic_order": "none", "dimensions_of_bonding": 3, "is_polar": false, "nearest_neighbours_Å": {"Rb–F": 2.56, "Cs–F": 2.8, "Rb–Br": 3.3}, "neighbours": {"Cs": "4 F at 2.80 Å, 4 Cs at 3.67 Å and 4 Br at 4.23 Å [distorted CsF₄Br₄ triangular dodecahedron]", "Rb1": "6 Br (2 at 3.59 and 4 at 3.67 Å) [RbBr₆ octahedron]", "Rb2": "1 F at 2.56 Å and 5 Br (1 at 3.30 and 4 at 3.68 Å) [RbFBr₅ octahedron, uneven bonds, angles 86 to 94°]", "Br1": "6 Rb (2 at 3.30 and 4 at 3.67 Å)", "Br2": "5 Rb (1 at 3.59 and 4 at 3.68 Å) and 4 Cs at 4.23 Å", "F": "1 Rb at 2.56 Å and 4 Cs at 2.80 Å"}, "lowest_mixture_of_other_formulas": [{"formula": "CsBr", "space_group": "Pm-3m", "share_of_atoms": 0.4, "formation_energy_eV_per_atom": -2.06, "structure_is_from": "the Materials Project"}, {"formula": "RbF", "space_group": "Fm-3m", "share_of_atoms": 0.4, "formation_energy_eV_per_atom": -2.916, "structure_is_from": "the Materials Project"}, {"formula": "RbBr", "space_group": "Pm-3m", "share_of_atoms": 0.2, "formation_energy_eV_per_atom": -1.985, "structure_is_from": "the Materials Project"}], "energy_above_that_mixture_meV_per_atom": 83}, "notes_on_the_results": {"notes": ["The RbBr in the mixture lies 3 meV per atom below its usual form, which is in space group Fm-3m (COD 9009737).", "No moments survive from a start with parallel spins.", "The band gap is direct, at Γ."], "on_the_method": {"known_error": "On compounds with a large volume per atom in our tests, it missed measured formation enthalpies by 0.06 eV per atom and volumes by 1.7% on average. Its competing phases and elements may have used any of our builds. Put on one zero, their energies agreed within 0.13 meV per atom in nine of ten, but about one magnetic run in fifty ended in another state."}}, "run_times": {"relaxation_and_ground_state": ["The learned potential PET-MAD, first guess at the structure, which DFT may not use (10 atoms): 13 s on 4 vCPUs (AMD EPYC).", "r²SCAN+rVV10 single point (10 atoms, 25 k-points, spin-polarised): 8 s on 4 vCPUs (Intel Xeon).", "r²SCAN+rVV10 relaxation (10 atoms, 25 k-points, 6 steps): 12 s on 4 vCPUs (Intel Xeon).", "r²SCAN+rVV10 relaxation (10 atoms, 100 k-points, 2 steps): 9 s on 16 vCPUs (Intel Xeon).", "r²SCAN+rVV10 single point with band energies, 2 runs (10 atoms, 25 k-points): 10 s (bands at 3 k-points) and 19 s (bands at 29 k-points) on 4 vCPUs (Intel Xeon).", "Together these used 6.5 vCPU-minutes."]}}